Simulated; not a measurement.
{"formula": "WMo3S8", "space_group": "P-6m2", "property": "relaxed structure and formation energy", "method": {"name": "r²SCAN+rVV10", "program": "dft", "known_error": "On layered crystals in our tests, it missed measured formation enthalpies by 0.08 eV per atom and volumes by 1.9% on average. Its competing phases and elements may have used one too. Put on one zero, their energies agreed within 0.13 meV per atom in nine of ten, but about one magnetic run in fifty ended in another state."}, "notes": ["The values with spin–orbit coupling rest on a further run, with no atom moved. All the others leave it out.", "The hull is built from a list of measured and predicted phases of these elements, in the same method. Most of those were relaxed by a learned potential and then loosely by DFT, which in a few left the potential's cell as it was.", "In our tests the cohesive energies of 22 transition metals missed by 0.4 eV per atom on average, and a compound carries its elements' errors in proportion.", "A label such as Mo1 counts that element's sites, in the structure's order.", "The formation energy is relative to bcc W, bcc Mo and orthorhombic S₈."], "caution": "Some of these results are doubtful; see the notes after them.", "structure": {"cell": {"a": 3.172, "c": 24.897}, "sites": [["W", "1a", 0, 0, 0], ["Mo", "1b", 0, 0, 0.5], ["Mo", "2h", "1/3", "2/3", 0.2503], ["S", "2g", 0, 0, 0.1878], ["S", "2g", 0, 0, 0.3128], ["S", "2h", "1/3", "2/3", 0.0627], ["S", "2h", "1/3", "2/3", 0.4375]], "relaxed_in": "r²SCAN+rVV10", "before_relaxation": {"source": "a calculated one from the Alexandria database", "space_group": "P3m1", "cell": {"a": 3.189, "c": 27.945}, "sites": [["W", "1a", 0, 0, 0], ["Mo", "1a", 0, 0, 0.4968], ["Mo", "1b", "1/3", "2/3", 0.2489], ["Mo", "1b", "1/3", "2/3", 0.745], ["S", "1a", 0, 0, 0.1929], ["S", "1a", 0, 0, 0.3049], ["S", "1a", 0, 0, 0.689], ["S", "1a", 0, 0, 0.801], ["S", "1b", "1/3", "2/3", 0.0563], ["S", "1b", "1/3", "2/3", 0.4408], ["S", "1b", "1/3", "2/3", 0.5528], ["S", "1b", "1/3", "2/3", 0.9437]]}}, "values": {"formation_energy_eV_per_atom": -0.973, "energy_above_hull_meV_per_atom": 0, "cohesive_energy_eV_per_atom": 5.22, "band_gap_eV": 1.0, "gap_is_direct": false, "least_direct_gap_eV": 1.6, "density_g_per_cm3": 5.57, "volume_Å3_per_atom": 18.08, "magnetic_order": "none", "formation_energy_with_spin_orbit_eV_per_atom": -0.965, "band_gap_with_spin_orbit_eV": 0.98, "least_direct_gap_with_spin_orbit_eV": 1.38, "dimensions_of_bonding": 2, "is_polar": false, "nearest_neighbours_Å": {"Mo–S": 2.4, "W–S": 2.41}, "neighbours": {"W": "6 S at 2.41 Å and 6 W at 3.17 Å [WS₆ trigonal prism]", "Mo1 and Mo2": "6 S at 2.40 Å and 6 Mo at 3.17 Å [MoS₆ trigonal prism]", "S1, S2 and S4": "3 Mo at 2.40 Å", "S3": "3 W at 2.41 Å"}, "lowest_mixture_of_other_formulas": [{"formula": "MoS2", "space_group": "P6_3/mmc", "share_of_atoms": 0.75, "formation_energy_eV_per_atom": -0.991, "structure_is_from": "the Materials Project"}, {"formula": "WS2", "space_group": "P6_3/mmc", "share_of_atoms": 0.25, "formation_energy_eV_per_atom": -0.916, "structure_is_from": "the Materials Project"}], "energy_above_that_mixture_meV_per_atom": 0}, "notes_on_the_results": {"notes": ["DFT reaches this structure both by itself and after a learned potential has taken the relaxation's first steps. No distortion of lower symmetry was looked for, except any that an order of spins or orbitals brings, so the crystal may be unstable against one.", "The crystal's relaxation began in space group P3m1 with 12 atoms in the primitive cell, and ended within 0.03 Å of the higher symmetry of space group P-6m2.", "Through its 6 S, W shares edges with 6 W. Through its 6 S, each Mo shares edges with 6 Mo.", "The strongest bonds, judged by their lengths, form layers, and the shortest contact between those is S–S at 3.61 Å.", "Another structure of this formula, one from the Materials Project in space group P3m1, lies 17 meV per atom above the crystal.", "No moments survive from a start with parallel spins.", "The band gap is indirect, from Γ to a point near k = (0.18, 0.18, 0). The least direct gap lies at K. Here k is in the reciprocal axes of the conventional cell.", "At its size, the gap in r²SCAN+rVV10 is typically 20 to 40% too narrow, by our tests, and can be under half the real one."]}, "run_times": {"relaxation_and_ground_state": ["The learned potential PET-MAD, first guess at the structure, which DFT may not use (12 atoms): 15 s on 4 vCPUs (Intel Xeon).", "r²SCAN+rVV10 single point, 3 runs (12 atoms): from 4 s (36 k-points) to 8 s (49 k-points, spin-polarised) on 4 vCPUs (AMD EPYC), summing to 19 s.", "r²SCAN+rVV10 relaxation, 3 runs (12 atoms): from 7 s (36 k-points, 5 steps) to 12 s (49 k-points, 8 steps) on 4 vCPUs (AMD EPYC), summing to 27 s.", "r²SCAN+rVV10 relaxation (12 atoms, 288 k-points, 2 steps): 8 s on 16 vCPUs (AMD EPYC).", "r²SCAN+rVV10 single point with band energies, 3 runs (12 atoms, 49 k-points): from 5 s (bands at 8 k-points) to 11 s (bands at 53 k-points) on 4 vCPUs (AMD EPYC), summing to 22 s.", "r²SCAN+rVV10+SOC single point with band energies (12 atoms, 36 k-points, bands at 10 k-points): 9 s on 16 vCPUs (AMD EPYC).", "Together these used 10 vCPU-minutes."]}}